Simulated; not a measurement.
{"material": "amorphous Ga₇Se₉₃", "nominal_atomic_percent": {"Ga": 7.0, "Se": 93.0}, "how_its_cells_were_made": "A learned potential (a NEP) cooled 6 melts of about 101 atoms (starting temperature 1200 K) at 0.7 K/ps, under 0.3 GPa, and another, PET-MAD, annealed them. VASP, in r²SCAN+rVV10 without spin, then relaxed each glass's atoms and volume at 0 K. The melts were cooled under a load, which was chosen to bring six trial glasses near their measured densities. So fast a quench leaves more disorder than a real glass has, and the composition may really crystallise or unmix.", "cell": "Number 6 of 6. One cell's values scatter about the glass's.", "atoms_in_the_cell": {"Ga": 6, "Se": 92}, "structure": {"method": "A learned potential's quench, last relaxed in r²SCAN+rVV10 by our DFT code.", "cubic_cell_side_angstrom": 14.43, "positions_angstrom": {"Ga": [[6.69, 1.83, 0.54], [3.63, 0.76, 0.95], [6.78, 12.68, 1.82], [4.4, 3.83, 13.09], [9.95, 13.94, 4.06], [1.58, 2.1, 12.09]], "Se": [[12.02, 0.56, 6.62], [4.62, 8.55, 6.37], [6.44, 8.45, 9.96], [5.68, 10.72, 12.78], [3.02, 5.85, 13.39], [7.37, 10.07, 4.2], [9.7, 9.6, 8.03], [10.54, 1.61, 5.09], [14.13, 1.39, 6.23], [12.0, 11.94, 11.19], [3.55, 9.99, 7.85], [13.5, 10.71, 8.03], [7.4, 8.23, 1.57], [13.08, 11.23, 3.57], [4.76, 6.77, 0.3], [11.99, 5.51, 12.04], [5.16, 2.25, 4.53], [12.73, 6.29, 6.68], [1.48, 13.3, 3.88], [5.54, 11.25, 3.32], [8.3, 11.47, 0.43], [14.38, 3.11, 7.89], [8.49, 5.81, 4.24], [6.66, 4.96, 7.25], [13.2, 9.15, 4.69], [8.1, 3.18, 6.65], [13.5, 0.76, 2.72], [13.17, 8.55, 12.71], [12.24, 5.69, 3.09], [0.6, 13.26, 11.45], [10.12, 11.26, 1.89], [7.93, 2.85, 13.2], [1.99, 3.82, 7.0], [4.55, 4.42, 4.94], [6.54, 4.75, 9.69], [0.66, 2.47, 3.15], [13.48, 4.9, 4.97], [5.07, 6.52, 9.93], [5.3, 12.96, 9.26], [1.85, 12.72, 9.5], [14.3, 0.98, 10.89], [4.6, 3.01, 1.0], [0.42, 8.0, 1.53], [6.61, 4.76, 12.81], [1.95, 8.38, 10.79], [3.53, 9.97, 13.37], [13.27, 9.38, 0.46], [0.18, 9.8, 11.33], [9.68, 7.79, 1.52], [11.89, 12.91, 13.28], [3.29, 8.64, 4.42], [10.91, 13.5, 1.91], [3.52, 13.68, 2.84], [10.08, 5.11, 9.15], [11.78, 2.06, 1.78], [2.91, 5.13, 3.25], [9.66, 5.71, 0.44], [0.27, 9.46, 6.44], [0.61, 11.62, 2.36], [9.94, 6.45, 12.65], [6.97, 1.35, 7.58], [11.0, 4.65, 7.09], [9.43, 7.61, 5.35], [0.15, 12.78, 7.88], [9.02, 13.25, 8.98], [1.87, 6.74, 4.57], [1.41, 0.95, 14.34], [0.65, 4.38, 12.33], [5.67, 14.05, 0.06], [8.29, 0.95, 9.51], [10.05, 10.53, 11.47], [7.5, 14.29, 3.6], [3.62, 0.89, 5.82], [3.52, 2.18, 7.74], [10.29, 12.08, 5.53], [7.28, 11.94, 9.96], [8.03, 11.58, 5.92], [11.23, 3.73, 10.71], [4.51, 12.08, 7.22], [8.32, 7.75, 7.51], [1.71, 4.86, 10.24], [10.71, 8.82, 10.07], [0.75, 6.79, 9.44], [3.83, 2.25, 11.44], [3.9, 8.85, 0.97], [6.57, 6.53, 3.14], [13.82, 5.91, 1.39], [6.91, 8.8, 12.23], [8.13, 1.84, 2.44], [10.74, 0.55, 12.94], [0.99, 3.1, 0.9], [12.27, 2.01, 13.89]]}}, "density": {"method": "The volume that VASP's r²SCAN+rVV10 gave after the learned potential's quench.", "known_error": "It was about 4% under the measured density in 32 chalcogenide glasses and films.", "g_per_cm3": 4.25}, "thermal_conductivity": {"method": "Calculated by the harmonic theory of Allen and Feldman, in r²SCAN+rVV10 without spin, by our plane-wave PAW DFT code. That relaxed the cell's atoms again at its volume, to 0.003 eV/Å, and found its force constants by perturbation theory, at 420 eV and Γ. They were interpolated to 4×4×4 wavevectors. The long-ranged forces of the Born charges are left out in this cell, where the filled and empty levels at that k-point, which may be a defect's, lie within 0.5 eV, and the levels there are smeared by 0.05 eV. A mode's diffusivity sums its couplings to the others by the heat flux, and we gave that sum's delta function a Gaussian's standard deviation of 0.36 meV, which is four spacings of the lower half of the modes. The modes have Bose–Einstein statistics, and the structure is frozen at every temperature. Anharmonicity, the long free paths of sound waves, any electrons' heat and a film's interfaces are left out.", "known_error": "It usually reads low, and it failed its check on changes. For about 35 chalcogenide glasses and films at room temperature, it gave a median of about 0.75 of the measured value, and 0.6 to 1.15 for eight in ten. Most bulk selenides read about 0.7, as did Ge₂Sb₂Te₅, the best-measured film, while one laboratory's films and two Te-rich glasses mostly read high. It followed the changes among bulk Ge–Ga–Se glasses, but among like tellurides it did worse than assuming none. Other temperatures are unchecked, and many such glasses soften or crystallise below 600 K.", "at_300_k_w_per_m_k": 0.143, "along_x_y_and_z_at_300_k_w_per_m_k": [0.128, 0.149, 0.15], "by_temperature_w_per_m_k": {"100 K": 0.132, "150 K": 0.138, "200 K": 0.141, "250 K": 0.142, "300 K": 0.143, "400 K": 0.144, "500 K": 0.144, "600 K": 0.144}}, "run_times": ["r²SCAN+rVV10 relaxation, perturbation theory and Allen–Feldman sums in our DFT code (98 atoms): 4,047 s on 16 vCPUs (AMD EPYC)."]}